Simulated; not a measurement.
{"formula": "KVHBP2O9", "space_group": "P-1", "property": "electric field gradients and quadrupole couplings", "method": {"name": "r²SCAN+U (U = 1 eV on V)", "program": "dft", "known_error": "In our tests on 74 crystals, none a known magnet or with a U, 83 quadrupole couplings lay typically 10% from the measured ones, but small ones can be far off, and in four salts with nearly degenerate d orbitals Fe's Mössbauer splittings were mostly 1.6 to 3 times too large."}, "notes": ["The gradients are for atoms at rest. Vzz is the tensor's principal value of largest size. A coupling is the size of eQVzz/h, for the isotope's tabulated quadrupole moment Q (Stone, IAEA, INDC(NDS)-0833, 2021). A site's number counts its element's sites in the structure's order.", "The gradients are those of the magnetic state, whose order, uneven filling of the orbitals or slight distortion can give a site a gradient or an asymmetry that the structure's symmetry forbids. Where it makes a site's atoms differ, the largest is given. An NQR line leaves out the hyperfine field of that order, which would split it.", "Our tests had no ²H. Where water or a CH₃, NH₃ or NH₄ group turns, a measured coupling is an average, and can be far smaller.", "The remaining notes are on the crystal's structure and ground state.", "In our tests on oxides, the gap in r²SCAN with a U missed measured ones by 0.5 eV on average, and was about as often too wide as too narrow.", "r²SCAN+U can choose the wrong magnetic order, or give one to a crystal that really has none."], "caution": "Some of these results are doubtful; see the notes after them.", "values": {"sites": {"K": {"Vzz_1e21_V_per_m2": 1.65, "asymmetry": 0.44, "isotope": "39K", "quadrupole_coupling_size_MHz": 2.41, "highest_NQR_line_MHz": 1.24}, "V": {"Vzz_1e21_V_per_m2": 7.51, "asymmetry": 0.61, "isotope": "51V", "quadrupole_coupling_size_MHz": 9.44, "highest_NQR_line_MHz": 1.94}, "H": {"Vzz_1e21_V_per_m2": 4.22, "asymmetry": 0.11, "isotope": "2H", "quadrupole_coupling_size_MHz": 0.292, "highest_NQR_line_MHz": 0.227}, "B": {"Vzz_1e21_V_per_m2": 0.35, "asymmetry": 0.65, "Vzz_axis": "at 77° to its shortest bond (to O)", "isotope": "11B", "quadrupole_coupling_size_MHz": 0.341, "highest_NQR_line_MHz": 0.182}, "P1": {"Vzz_1e21_V_per_m2": 2.29, "asymmetry": 0.1}, "P2": {"Vzz_1e21_V_per_m2": -2.58, "asymmetry": 0.95}, "O1": {"Vzz_1e21_V_per_m2": 9.07, "asymmetry": 0.25, "isotope": "17O", "quadrupole_coupling_size_MHz": 5.62, "highest_NQR_line_MHz": 1.66}, "O2": {"Vzz_1e21_V_per_m2": 9.41, "asymmetry": 0.25, "isotope": "17O", "quadrupole_coupling_size_MHz": 5.83, "highest_NQR_line_MHz": 1.73}, "O3": {"Vzz_1e21_V_per_m2": -14.0, "asymmetry": 0.83, "isotope": "17O", "quadrupole_coupling_size_MHz": 8.64, "highest_NQR_line_MHz": 2.35}, "O4": {"Vzz_1e21_V_per_m2": 12.0, "asymmetry": 0.44, "isotope": "17O", "quadrupole_coupling_size_MHz": 7.46, "highest_NQR_line_MHz": 2.16}, "O5": {"Vzz_1e21_V_per_m2": 9.41, "asymmetry": 0.3, "isotope": "17O", "quadrupole_coupling_size_MHz": 5.82, "highest_NQR_line_MHz": 1.72}, "O6": {"Vzz_1e21_V_per_m2": 12.0, "asymmetry": 0.37, "isotope": "17O", "quadrupole_coupling_size_MHz": 7.41, "highest_NQR_line_MHz": 2.17}, "O7": {"Vzz_1e21_V_per_m2": 9.63, "asymmetry": 0.15, "isotope": "17O", "quadrupole_coupling_size_MHz": 5.96, "highest_NQR_line_MHz": 1.78}, "O8": {"Vzz_1e21_V_per_m2": 11.8, "asymmetry": 0.46, "isotope": "17O", "quadrupole_coupling_size_MHz": 7.32, "highest_NQR_line_MHz": 2.11}, "O9": {"Vzz_1e21_V_per_m2": 8.61, "asymmetry": 0.24, "isotope": "17O", "quadrupole_coupling_size_MHz": 5.33, "highest_NQR_line_MHz": 1.58}}}, "structure": {"cell": {"a": 5.177, "b": 8.057, "c": 8.396, "alpha": 87.08, "beta": 80.22, "gamma": 86.29}, "sites": [["K", "2i", 0.2205, 0.3246, 0.1098], ["V", "2i", 0.2344, 0.8025, 0.1925], ["H", "2i", 0.0302, 0.8376, 0.4939], ["B", "2i", 0.3761, 0.7365, 0.5533], ["P", "2i", 0.2836, 0.937, 0.8143], ["P", "2i", 0.3012, 0.4204, 0.6977], ["O", "2i", 0.0097, 0.9965, 0.7811], ["O", "2i", 0.0531, 0.3562, 0.7968], ["O", "2i", 0.2074, 0.8103, 0.4413], ["O", "2i", 0.2288, 0.6046, 0.6521], ["O", "2i", 0.2586, 0.8013, 0.9497], ["O", "2i", 0.3745, 0.3254, 0.5383], ["O", "2i", 0.4395, 0.0794, 0.8506], ["O", "2i", 0.445, 0.857, 0.6598], ["O", "2i", 0.4713, 0.5905, 0.2071]], "relaxed_in": "r²SCAN+U (U = 1 eV on V)", "starting_structure": "a measured one from the Crystallography Open Database"}, "ground_state": {"method": "r²SCAN+U", "program": "dft", "energy_above_hull_meV_per_atom": 0, "magnetic_order": "ferromagnetic", "kind_of_order_is_decided_in_this_method": false}, "notes_on_the_results": {"notes": ["By Löwdin's projections, B's p orbital along the axis of Vzz holds 0.56 electrons, and the two across it 0.58 each on average. These counts move charge from anions to cations, so they compare only between sites with like neighbours, and to about 0.03 electron. In our tests an imbalance of under 0.2 electron followed the gradient poorly.", "Where the asymmetry is near 1, Vzz's sign and axis say little.", "The remaining notes are on the crystal's structure and ground state.", "The magnetic order is undecided, since the lowest states are too close to rank with confidence.", "The electrons with a U may settle in several states, and this is the lowest that a search found in this cell."]}, "run_times": {"this_property": ["r²SCAN+U single point with electric field gradients (30 atoms, 112 k-points, spin-polarised): 1.7 min on 16 vCPUs (Intel Xeon).", "r²SCAN+U single point (30 atoms, 112 k-points, spin-polarised): 61 s on 16 vCPUs (AMD EPYC).", "Together these used 43 vCPU-minutes."]}}